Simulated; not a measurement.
{"formula": "Ba2Pd6PtSi", "space_group": "C2/m", "property": "orbital make-up of the electronic states", "method": {"name": "r²SCAN, with Löwdin's projections of the states", "program": "our DFT code", "known_error": "In our tests on 61 crystals, our DFT code and VASP agreed within 0.05 eV on a centre and 1 point on a share nine times in ten, but another choice of orbitals often changes a share by 10 to 60% of itself, and typically moves a centre by 0.1 eV, or by 0.3 for an early metal's d and 0.7 for a metal's p."}, "notes": ["Our DFT code projects the states on free atoms' orbitals, made orthogonal by Löwdin's method, and our own script averages over energy, so counts and shares are approximate.", "A shell's centre is the mean energy of the middle 80% of its filled states, over all its element's atoms, and its marks are the means around their 10% and 90% points. Its count includes its share of the bonds, so a formally empty shell has one too.", "Energies are from the Fermi level, and states are counted down to −12 eV, or −17 for Ba 5p and Si 3p. A shell may have gaps between its marks, so its centre is a mean and needn't be a level. Weight in a distant band can pull a mark far out, and the centre too.", "Densities of states are of both spins, and are converged to about 5%, except beside narrow peaks and in dips. Those at the Fermi level are averaged over about 0.1 eV, so beside a steep edge they take in its tail.", "The rest of the states lies in shells that aren't named, such as most elements' outer s, or in no orbital, as between the atoms. Most metals' empty p shells aren't projected on, so their neighbours' counts and shares take in part of that weight.", "The empty d shell of Ba is projected on for the shares, and not for the counts.", "The d shell of Ba is wide enough to take in part of the neighbours' states, so its weight at the Fermi level can be too high.", "These states are calculated without spin–orbit coupling, which would split Ba 5p and Pt 5d."], "values": {"filled_shells": {"Ba 5p": {"electrons_per_atom": 6.0, "centre_eV": -13.1, "lower_mark_eV": -13.3, "upper_mark_eV": -12.5}, "Pd 4d": {"electrons_per_atom": 9.4, "centre_eV": -2.57, "lower_mark_eV": -4.3, "upper_mark_eV": -1.1}, "Pt 5d": {"electrons_per_atom": 9.2, "centre_eV": -2.27, "lower_mark_eV": -4.2, "upper_mark_eV": -0.7}, "Si 3p": {"electrons_per_atom": 2.7, "centre_eV": -3.65, "lower_mark_eV": -5.7, "upper_mark_eV": -0.8}}, "states_at_the_fermi_level_per_eV_per_atom": 0.26, "mean_states_per_eV_per_atom_in_ranges_from_the_fermi_level": {"−1.5 to 0 eV": 1.11, "−0.3 to 0 eV": 0.32, "0 to 0.3 eV": 0.28, "0 to 1.5 eV": 0.32}, "shares_at_the_fermi_level_percent": {"Pd 4d": 35, "Si 3p": 13, "Ba 5d": 11, "Pt 5d": 10, "the rest": 30}, "states_at_the_fermi_level_per_eV_per_atom_of_its_element": {"Ba 5d": 0.15, "Pd 4d": 0.15, "Pt 5d": 0.26, "Si 3p": 0.34}}, "structure": {"cell": {"a": 11.801, "b": 5.554, "c": 8.4, "beta": 128.99}, "sites": [["Ba", "4i", 0.2715, 0, 0.8199], ["Pd", "4i", 0.2544, 0, 0.3898], ["Pd", "8j", 0.0178, 0.2488, 0.2896], ["Pt", "2a", 0, 0, 0], ["Si", "2d", 0, 0.5, 0.5]], "relaxed_in": "r²SCAN", "starting_structure": "a calculated one from the Alexandria database"}, "ground_state": {"method": "r²SCAN", "program": "our DFT code", "energy_above_hull_meV_per_atom": 73, "magnetic_order": "none"}, "notes_on_the_results": {"notes": ["Within 1.5 eV of the Fermi level the density of states, per eV and atom and averaged over about 0.1 eV, is highest (2.26) at the lower end of that range. Within 1.5 eV of the Fermi level it is lowest (0.25) at −0.05 eV."]}, "run_times": {"this_property": ["Our DFT code, r²SCAN single point with density of states, 2 runs (10 atoms, 8×8×8 k-mesh, 14×14×14 k-mesh for the density of states): 51 s to 2.2 min each on 16 vCPUs.", "Of these, the runs added for the analysis of the shells (methods run: r²SCAN) used 14 vCPU-minutes.", "Of these, the runs added for the analysis of the Fermi level (methods run: r²SCAN) used 35 vCPU-minutes.", "A calculation may also rest on runs that weren't added for it."]}}